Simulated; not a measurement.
{"formula": "Zn3InGaO6", "space_group": "R3m", "property": "point defect", "of": {"defect": "Zn vacancy", "site": ["Zn", "3a", 0, 0, 0.1243]}, "method": {"name": "HSE06 supercell at one k-point, with the atoms held where r²SCAN left them after a search in PBEsol, and corrected for its size", "program": "VASP 6.6.1, with our DFT code for the band gap and the permittivities, and pydefect 0.10.1 for the correction"}, "notes": ["At a charge of 0 or above, the vacancy's holes can bond the anions around it in many ways. So further starting structures brought those anions together, or moved one towards the empty site. The most promising new structures, if any, were also relaxed in r²SCAN, and count where it finds them clearly lower. A still lower one isn't ruled out.", "Only the nearest neighbours are listed, so longer bonds may be left out.", "The remaining notes are on the crystal's structure and ground state.", "The gap of an oxide of Zn, Cd, In or tetravalent Sn in r²SCAN is often half the real one."], "caution": "Some of these results are doubtful; see the notes after them.", "values": {"host_band_gap_eV": 2.8, "stable_charges": [3, 1, -1, -2], "further_charges_may_be_stable": true, "transition_levels": [{"charges": "+3/+1", "above_valence_band_eV": 0.54, "below_conduction_band_eV": 2.26}, {"charges": "+1/-1", "above_valence_band_eV": 0.97, "below_conduction_band_eV": 1.83}, {"charges": "-1/-2", "above_valence_band_eV": 1.31, "below_conduction_band_eV": 1.48}]}, "structure": {"cell": {"a": 3.288, "c": 41.393}, "sites": [["Zn", "3a", 0, 0, 0], ["Zn", "3a", 0, 0, 0.1243], ["Zn", "3a", 0, 0, 0.5197], ["In", "3a", 0, 0, 0.2599], ["Ga", "3a", 0, 0, 0.3955], ["O", "3a", 0, 0, 0.0624], ["O", "3a", 0, 0, 0.1719], ["O", "3a", 0, 0, 0.3481], ["O", "3a", 0, 0, 0.4431], ["O", "3a", 0, 0, 0.5671], ["O", "3a", 0, 0, 0.9528]], "relaxed_in": "r²SCAN", "starting_structure": "a calculated one from the Materials Project"}, "ground_state": {"method": "r²SCAN", "program": "our DFT code", "energy_above_hull_meV_per_atom": 14, "magnetic_order": "none"}, "notes_on_the_results": {"notes": ["Charges from +4 to −2 were calculated, in a supercell of 99 atoms whose images lie 9.9 Å apart. There, at one mean-value k-point, away from Γ, VASP relaxed 35 defect structures with PBEsol, and then, with r²SCAN, the best at each charge that the defect held. A relaxation stops, often at its first step in the second functional, once it is predicted to gain under 4 meV more in the first or 8 meV in the second, and that gain is counted. One that runs out of steps may have up to 50 meV left. The size correction (after Kumagai and Oba) uses a static permittivity of 9.6 to 11.5 by axis. Of three sites it is on the one that is lowest at a charge of −2, by 0.10 and 0.50 eV in PBEsol. Its other charges were started only there, and on another site its levels may differ.", "VASP then ran HSE06 on seven of the defect's structures and on the perfect cell, with the atoms held. Those are the states that were stable in r²SCAN or might become so, and the hybrid hasn't tested any other charge. The valence-band top is the perfect cell's highest level, moved by r²SCAN's step from its k-point to the true top, and the gap of 2.8 eV is HSE06's by our DFT code.", "As the Fermi level rises through the gap, the defect's charge goes from +3 to +1, then −1, then −2. (+3/+1) lies 0.54 eV above the valence-band top and 2.26 eV below the conduction-band bottom. It takes more than one electron at once, but there the charge +2 lies 0.02 eV higher, so near that a negative U isn't shown. (+1/−1) lies 0.97 eV above the valence-band top and 1.83 eV below the conduction-band bottom. It takes more than one electron at once (negative U), and there the charge 0 lies 0.48 eV higher. (−1/−2) lies 1.31 eV above the valence-band top and 1.48 eV below the conduction-band bottom.", "Counting from the valence-band top, the study from r²SCAN's energies, in the same gap, has (+3/0) at 0.61 eV; (0/−1) at 1.11 eV; (−1/−2) at 1.52 eV.", "At a charge of −2, its 4 nearest O (at first 1.99 Å away) move about 0.2 Å outwards. At a charge of −1, with one unpaired electron and 84% of the atoms' spin on one O, its 4 nearest O (at first 1.99 Å away) move about 0.15 Å outwards. At a charge of +1, with one unpaired electron and 70% of the atoms' spin on one O, one O atom nearby moves 1.8 Å, into the empty site, and then has 1 O at 1.39 Å. At a charge of +3, with one unpaired electron and 66% of the atoms' spin on two O, one O atom nearby moves 2.2 Å, into the empty site, and then has 2 O at 1.39 to 1.48 Å.", "At a charge of +3, HSE06 leaves a force of 1.5 eV/Å, net of any in the perfect cell, on an atom, so that state might gain up to some tenths of an eV by relaxing.", "HSE06 often makes so wide a gap too narrow, by a few tenths of an eV or, in the widest, by over 2 eV, so levels may lie further from one edge or both than is given, and one just inside the true gap may be missed."], "on_the_method": {"known_error": "This sort of defect wasn't checked systematically, but donors' levels deeper than 0.1 eV were 0.3 eV from measured ones on average, and anion vacancies' 0.5 eV."}}, "run_times": {"this_property": ["Our DFT code, r²SCAN single point (11 atoms, 100 k-points): 7 s on 4 vCPUs (Intel Xeon Platinum 8488C).", "Our DFT code, HSE06 single point with band energies (11 atoms, 100 k-points, bands at 1 k-point): 48 s on 16 vCPUs (AMD EPYC).", "Our DFT code, r²SCAN single point with band energies (11 atoms, 169 k-points, bands at 4 k-points): 10 s on 4 vCPUs (AMD EPYC).", "Our DFT code, r²SCAN DFPT Γ-point phonons, permittivity and Born charges with their ground state (11 atoms, 128 k-points, further k-points of its own for the field's response): 62 s on 16 vCPUs (AMD EPYC).", "pydefect, finite-size charge corrections, 48 runs: 2 to 6 s each on 4 vCPUs, summing to 1.9 min.", "Its runs, timed or not, include those on the perfect crystal, and the semilocal search for the defect's structures."]}}